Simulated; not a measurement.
{"formula": "SnVSe4", "space_group": "C2/m", "property": "altermagnetism and spin splitting", "method": {"name": "r²SCAN+rVV10", "program": "dft", "known_error": "Its classing of a given order agreed with a second analysis for all 137 antiferromagnets in our tests, so it is as sure as the calculated order and structure."}, "notes": ["The values leave out spin–orbit coupling.", "The remaining notes are on the crystal's structure and ground state.", "Without a U, r²SCAN+rVV10 can turn an insulating sulfide or selenide with moments into a metal, as r²SCAN did GaV₄S₈ in our tests, though most such metals had no gap in HSE06 either.", "r²SCAN+rVV10 can give a metal moments that are too large, or that the real one lacks, and can choose the wrong order."], "values": {"is_altermagnet": false, "largest_spin_moment_within_a_sphere_μB": 1.42}, "structure": {"cell": {"a": 13.372, "b": 3.604, "c": 6.596, "beta": 118.59}, "sites": [["Sn", "2a", 0, 0, 0], ["V", "2d", 0, 0.5, 0.5], ["Se", "4i", 0.1256, 0, 0.7763], ["Se", "4i", 0.3692, 0, 0.6818]], "relaxed_in": "r²SCAN+rVV10", "starting_structure": "a calculated one from the Alexandria database"}, "ground_state": {"method": "r²SCAN+rVV10", "program": "dft", "energy_above_hull_meV_per_atom": 77, "magnetic_order": "antiferromagnetic"}, "notes_on_the_results": {"notes": ["In the calculated order, spins are parallel out to 3.60 Å, and opposed in all of the V–V pairs at 6.60 Å and in none at 6.92 Å. The real crystal's pattern can be another.", "It isn't an altermagnet, since a translation takes one spin's atoms to the other's, which makes the two spins' bands the same at every k-point. None of the orders that were searched is one."]}}